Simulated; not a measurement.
{"formula": "FeNi3Ir2", "space_group": "P-1", "property": "magnetic ground state among collinear orders", "method": {"name": "r²SCAN", "program": "dft", "known_error": "On metals of V to Ni other than oxides and halides in our tests, it told rightly whether a magnet has a net moment or is an antiferromagnet in 82 of 96, made strong magnets' net moments 14% too large on average, and gave moments to 13 of 22 that have no magnetic order. Its competing phases and elements may have used any of our builds. Put on one zero, their energies agreed within 0.13 meV per atom in nine of ten, but about one magnetic run in fifty ended in another state."}, "notes": ["The moments are spins alone, and a site's is that within a sphere whose radius is about 0.4 of its atom's shortest bond.", "A label such as Ni1 counts that element's sites, in the structure's order.", "The values with spin–orbit coupling rest on a further run, with no atom moved and the spins started along c. All the others leave it out.", "r²SCAN puts the magnetic metals Cr, Fe and Co too low in energy beside many of their compounds, so one that has been made can seem unstable, most of all where that element is among its competing phases.", "Plain r²SCAN's moments in the antiferromagnetic metals that we tested were about right where the measured ones are large, but 1 to 2 μB too high where those are about 2 μB or less. Plain r²SCAN also gives moments, small or large, to many metals that have no magnetic order."], "caution": "Some of these results are doubtful; see the notes after them.", "values": {"magnetic_order": "antiferromagnetic", "kind_of_order_is_decided_in_this_method": false, "net_moment_μB_per_formula_unit": 0.0, "site_moments_μB": {"Fe": [3.12, -3.12], "Ni1": [0.71, -0.71, 0.41, -0.41], "Ni2": [0.74, -0.74, 0.64, -0.64], "Ni3": [0.69, -0.69, 0.52, -0.52], "Ir1": [0.35, -0.35, 0.03, -0.03], "Ir2": [0.31, -0.31, 0.05, -0.05]}, "with_spin_orbit": {"sizes_of_spin_moments_μB": {"Fe": 3.11, "Ni": {"from": 0.36, "to": 0.72}, "Ir": {"from": 0.01, "to": 0.32}}}, "without_it_on_the_same_k_points": {"sizes_of_spin_moments_μB": {"Fe": 3.12, "Ni": {"from": 0.42, "to": 0.75}, "Ir": {"from": 0.01, "to": 0.36}}}, "list_of_orders": [{"order": "parallel spins", "energy_meV_per_magnetic_atom": 0}, {"order": "the ground state's order (spins opposed in half of the Fe–Fe pairs at 3.61 Å, half at 4.41 Å, none at 4.46 Å, half at 4.49 Å and none at 4.53 Å)", "energy_meV_per_magnetic_atom": 2.7}, {"order": "spins opposed in all of the Fe–Fe pairs at 3.61 Å, none at 4.41 Å, none at 4.46 Å, none at 4.49 Å and all at 4.53 Å", "energy_meV_per_magnetic_atom": 5.4}, {"order": "spins opposed in half of the Fe–Fe pairs at 3.61 Å, none at 4.41 Å, half at 4.46 Å, half at 4.49 Å and 1/4 at 4.53 Å", "energy_meV_per_magnetic_atom": 6.4}]}, "structure": {"cell": {"a": 4.486, "b": 5.146, "c": 6.824, "alpha": 100.31, "beta": 96.56, "gamma": 106.97}, "sites": [["Fe", "2i", 0.2472, 0.1234, 0.248], ["Ni", "2i", 0.2487, 0.2908, 0.9124], ["Ni", "2i", 0.254, 0.9639, 0.5811], ["Ni", "2i", 0.253, 0.6333, 0.2515], ["Ir", "2i", 0.2475, 0.7887, 0.919], ["Ir", "2i", 0.2501, 0.4567, 0.5811]], "relaxed_in": "r²SCAN", "starting_structure": "a calculated one from the Alexandria database"}, "ground_state": {"method": "r²SCAN", "program": "dft", "energy_above_hull_meV_per_atom": 65}, "notes_on_the_results": {"notes": ["By their coarse meshes of k-points, the list's energies can be several meV off.", "The magnetic order is undecided, since the lowest states are too close to rank with confidence. One of them has a net moment of 5.8 μB per formula unit, and the values are for another. Spins are parallel out to 2.56 Å, and opposed in half of the Ni2–Ni2 pairs at 2.57 Å and in none of the Fe–Ni1 pairs at 2.59 Å. That leaves out the Ni atoms with smaller moments.", "This is the lowest state found from 21 collinear starts. The list's distances and energies, per magnetic atom, are from rougher runs with fewer k-points, on the structure relaxed from parallel spins. With the two compared states relaxed and with the full k-points, this state lies 1.2 meV per magnetic atom below parallel spins. The list leaves out further states, from +6.4 up. The atoms that count as magnetic here are all of the Fe and 5/6 of the Ni.", "By our own fit to the orders' energies, the couplings compete. So a non-collinear order, which this search leaves out, is likely to be lower.", "In its magnetic order, a distortion shifts atoms by up to 0.01 Å, which is averaged out in the structure that is given."]}}